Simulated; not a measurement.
{"material": "amorphous Sn₆₆Si₂₀Mg₁₄ oxide", "nominal_atomic_percent": {"Mg": 4.9, "O": 65.03, "Si": 6.99, "Sn": 23.08}, "how_its_cells_were_made": "The learned potential PET-MAD-S 1.6 cooled 6 melts of about 100 atoms (starting temperature 3200 to 3600 K) at 69 to 80 K/ps, with its pressure corrected to DFT's, to 45% of their starting temperature, and then to 300 K in a few ps. VASP, in r²SCAN+rVV10 without spin, then relaxed each glass's atoms and volume at 0 K. Springs kept the hot anions from pairing. So fast a quench leaves more disorder than a real glass has, and the composition may really crystallise or unmix.", "cell": "Number 4 of 6. One cell's values scatter about the glass's.", "atoms_in_the_cell": {"Mg": 5, "O": 65, "Si": 7, "Sn": 23}, "structure": {"method": "A learned potential's quench, last relaxed in r²SCAN+rVV10 by our DFT code.", "cubic_cell_side_angstrom": 10.788, "positions_angstrom": {"Mg": [[7.83, 5.11, 1.32], [5.69, 4.37, 9.51], [2.89, 6.28, 0.58], [6.07, 6.08, 6.73], [1.36, 7.98, 4.85]], "O": [[1.74, 7.92, 1.05], [7.85, 6.9, 6.29], [7.53, 7.05, 10.77], [1.17, 5.28, 1.35], [7.69, 10.5, 3.43], [0.18, 3.42, 2.74], [4.63, 2.9, 1.56], [4.46, 8.05, 8.36], [9.71, 5.63, 7.66], [1.2, 0.01, 1.11], [6.68, 2.1, 6.24], [10.76, 0.94, 3.89], [9.1, 6.17, 2.4], [0.44, 2.93, 5.24], [6.21, 8.35, 2.77], [3.39, 9.88, 2.42], [2.2, 9.67, 9.26], [4.2, 7.83, 0.37], [6.49, 4.45, 2.83], [6.54, 9.36, 9.96], [10.08, 7.57, 10.3], [6.76, 0.61, 0.87], [1.57, 9.92, 4.52], [10.58, 1.87, 10.35], [4.97, 10.24, 4.91], [9.5, 5.22, 0.09], [7.87, 4.38, 6.14], [7.57, 0.83, 8.78], [0.81, 0.62, 7.38], [5.02, 7.56, 5.67], [2.37, 1.92, 9.06], [8.88, 10.74, 5.92], [3.6, 4.47, 10.11], [2.92, 1.8, 6.12], [8.59, 3.25, 1.26], [4.8, 0.13, 8.0], [5.25, 2.43, 9.55], [8.66, 8.88, 1.62], [3.79, 5.19, 2.22], [8.51, 8.13, 4.12], [6.36, 1.83, 3.68], [3.98, 5.27, 7.37], [9.6, 0.79, 1.73], [7.65, 4.06, 9.08], [2.02, 6.91, 6.45], [1.6, 3.73, 7.14], [2.57, 2.11, 3.58], [5.9, 5.12, 0.54], [9.66, 2.5, 7.33], [2.05, 6.63, 9.39], [8.48, 8.15, 8.5], [3.1, 7.3, 3.96], [8.73, 2.64, 4.03], [10.6, 8.72, 6.18], [6.37, 6.14, 8.66], [5.38, 4.92, 5.24], [6.85, 9.62, 6.5], [2.88, 9.51, 6.71], [9.94, 10.25, 10.15], [9.81, 5.88, 4.98], [1.9, 2.77, 0.97], [3.99, 0.35, 10.77], [0.72, 4.09, 9.51], [2.54, 4.35, 4.72], [0.2, 7.51, 3.3]], "Si": [[10.48, 0.47, 0.45], [9.55, 6.91, 3.75], [2.01, 3.06, 5.67], [8.89, 5.64, 6.29], [10.33, 2.55, 3.96], [7.71, 8.97, 2.9], [5.19, 4.4, 1.8]], "Sn": [[3.62, 5.96, 5.48], [8.64, 8.75, 6.64], [8.53, 8.92, 10.4], [0.44, 2.42, 8.44], [7.82, 1.62, 2.13], [2.85, 9.46, 0.41], [3.56, 2.42, 10.68], [5.93, 0.54, 9.86], [2.39, 8.05, 8.09], [4.5, 8.7, 3.69], [0.07, 10.69, 5.67], [2.27, 3.86, 2.62], [6.72, 3.56, 4.66], [7.82, 2.53, 7.88], [5.71, 7.53, 9.95], [2.4, 4.87, 8.57], [10.62, 3.66, 0.62], [4.93, 9.26, 6.8], [8.6, 6.05, 9.27], [6.88, 0.41, 5.13], [10.78, 6.95, 1.23], [2.85, 0.51, 7.73], [1.88, 0.37, 3.02]]}}, "density": {"method": "The volume that VASP's r²SCAN+rVV10 gave after the learned potential's quench.", "known_error": "It was 4% from the measured density (root mean square) in 45 oxide glasses and dense films.", "g_per_cm3": 5.41}, "thermal_conductivity": {"method": "Calculated by the harmonic theory of Allen and Feldman, in r²SCAN+rVV10 without spin, by our plane-wave PAW DFT code. That relaxed the cell's atoms again at its volume, to 0.003 eV/Å, and found its force constants by perturbation theory, at 500 eV and Γ. They were interpolated to 4×4×4 wavevectors, with the long-ranged forces of the Born charges. A mode's diffusivity sums its couplings to the others by the heat flux, and we gave that sum's delta function a Gaussian's standard deviation of 1.2 meV, which is four spacings of the lower half of the modes. The modes have Bose–Einstein statistics, and the structure is frozen at every temperature. Anharmonicity, the long free paths of sound waves, any electrons' heat and a film's interfaces are left out.", "known_error": "It usually reads low, and it failed its check on films. For about 55 bulk oxide glasses at room temperature, it gave a median 0.8 of the measured value, and 0.65 to 1.1 for eight in ten. About a quarter of those were measured as diffusivities, which we multiplied by our own heat capacities. For 19 oxide and nitride films the median was 0.8 too, but that range was 0.5 to 1.6, and it predicted the changes between one laboratory's films no better than assuming none. In–Zn and In–Ga–Zn oxides read 0.45 to 0.75, and no oxide of Hf or Zr could be checked. Other temperatures are nearly unchecked, and the cold values can be much lower still, as Si₃N₄'s was at 100 K.", "at_300_k_w_per_m_k": 0.71, "along_x_y_and_z_at_300_k_w_per_m_k": [0.657, 0.73, 0.742], "by_temperature_w_per_m_k": {"100 K": 0.378, "150 K": 0.509, "200 K": 0.601, "250 K": 0.665, "300 K": 0.71, "400 K": 0.765, "500 K": 0.797, "600 K": 0.815}}, "dielectric_response": {"method": "Perturbation theory in r²SCAN+rVV10 by our DFT code, on a shifted 2×2×2 mesh, with the ions' part from the harmonic modes at Γ. One soft mode can dominate that part in a cell.", "known_error": "These weren't themselves checked against measurements. In 356 oxide cells both constants were a median 2% above those of a method in VASP, whose static constant erred by about 25% against measured oxides. That one was 1.6 to 1.8 times too high for five of nine films with much La or Zr, and only 0.4 to 0.6 of the four highest measured constants, those of Nb₂O₅, SrTa₂O₆, LaLuO₃ and a bismuth borate.", "electronic_dielectric_constant": 3.68, "static_dielectric_constant": 11.7, "mean_born_charges_e": {"Mg": 2.12, "O": -1.94, "Si": 3.32, "Sn": 4.01}}, "run_times": ["r²SCAN+rVV10 relaxation, perturbation theory with a field and Allen–Feldman sums in our DFT code (100 atoms): 521 s on 16 vCPUs (AMD EPYC)."]}